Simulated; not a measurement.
{"formula": "MgCdO2", "space_group": "Cm", "property": "Pockels effect", "method": {"name": "r²SCAN perturbation theory for χ⁽²⁾, the Raman tensors, the Born charges and the vibrations at Γ, in a clamped cell at 0 K and at low optical frequency", "program": "The DFT code, with our own scripts for combining those by Veithen, Gonze and Ghosez's formula", "known_error": "In our tests on three crystals whose gaps in r²SCAN are under 1.5 eV, CdSe's r was 0.9 times the measured one, GaAs's 1.4 times, and CuCl's had the wrong sign."}, "notes": ["r is in Voigt's notation, with x along a, y along b and z normal to both. Symmetry gives the entries that aren't listed, and all change sign in the inverted crystal.", "Each largest value is over all polarisations of the light and directions of the field. The field's sense, which isn't given, is the one that makes r positive, and its parts' signs follow that.", "A field E changes the refractive index n by −n³rE/2.", "The electrons' and the ions' parts are given for the six largest entries only.", "The remaining notes are on the crystal's structure and ground state.", "The gap of an oxide of Zn, Cd, In or tetravalent Sn in r²SCAN is often half the real one."], "caution": "The crystal's structure or ground state is in some doubt; see the notes after the results.", "values": {"largest_r_pm_per_V": 3.86, "largest_n3r_pm_per_V": 30.0, "largest_n3r_over_the_permittivity_along_the_field_pm_per_V": 3.86, "of_the_largest_r": {"light_polarised": "at θ = 53° from z and φ = 76° from x", "field": "at θ = 55° from z and φ = 72° from x", "electrons_part_pm_per_V": 3.65, "ions_part_pm_per_V": 0.21, "clamped_permittivity_along_the_field": 7.82, "vibrations_that_give_most": [{"frequency_cm-1": 125, "part_pm_per_V": -0.58, "kinetic_energy": "44% on Mg, 30% on O and 26% on Cd"}, {"frequency_cm-1": 366, "part_pm_per_V": 0.55, "kinetic_energy": "91% on O"}]}, "r_pm_per_V": {"r42": 3.0, "r23": 2.98, "r11": -2.59, "r31": 1.79, "r53": 1.66, "r21": 0.88, "r62": 0.73, "r13": -0.59, "r51": -0.37, "r33": 0.14}, "electrons_parts_pm_per_V": {"r42": 2.79, "r23": 2.77, "r11": -2.29, "r31": 1.06, "r53": 1.07, "r21": 0.78}, "ions_parts_pm_per_V": {"r42": 0.21, "r23": 0.2, "r11": -0.29, "r31": 0.73, "r53": 0.59, "r21": 0.11}, "refractive_indices_for_light_polarised": {"at θ = 56° from z and φ = 0° from x": 1.973, "at θ = 34° from z and φ = 180° from x": 1.984, "along b": 1.984}}, "structure": {"cell": {"a": 11.229, "b": 3.363, "c": 5.952, "beta": 99.67}, "sites": [["Mg", "2a", 0, 0, 0], ["Mg", "2a", 0.2581, 0, 0.7583], ["Cd", "2a", 0.5074, 0, 0.5137], ["Cd", "2a", 0.7488, 0, 0.2342], ["O", "2a", 0.0811, 0, 0.7308], ["O", "2a", 0.3088, 0, 0.4593], ["O", "2a", 0.549, 0, 0.1668], ["O", "2a", 0.8222, 0, 0.9148]], "relaxed_in": "r²SCAN", "starting_structure": "a calculated one from the Alexandria database"}, "ground_state": {"method": "r²SCAN", "program": "dft", "energy_above_hull_meV_per_atom": 121, "magnetic_order": "none"}, "notes_on_the_results": {"notes": ["The electrons' response keeps r²SCAN's own gap, which is about 1.5 eV on its k-mesh, though a mesh can miss the band edges. The cell is clamped, as above its acoustic resonances, so the part that a piezoelectric strain adds is left out.", "The product n³r is largest for about the same light and field as r.", "The ratio of n³r to the clamped permittivity along the field is largest for about the same light and field as r.", "The remaining notes are on the crystal's structure and ground state.", "Another structure of this formula, one from OQMD in space group R-3m, lies 62 meV per atom below the crystal."]}, "run_times": {"this_property": ["r²SCAN DFPT Raman tensors and χ⁽²⁾ with their ground state (8 atoms, 196 k-points, 1,800-point k-mesh for the density and further k-points of its own for the field's response): 7.2 min on 16 vCPUs (AMD EPYC).", "r²SCAN DFPT Γ-point phonons, permittivity and Born charges with their ground state (8 atoms, 216 k-points, further k-points of its own for the field's response): 83 s on 16 vCPUs (AMD EPYC).", "Together these used 2.3 vCPU-hours."]}}